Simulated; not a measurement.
{"formula": "SmVO4", "space_group": "I4_1/a", "property": "Seebeck coefficient against doping and temperature", "of": {"carriers": "holes"}, "method": {"name": "Boltzmann equation at a constant relaxation time, on r²SCAN's bands with spin–orbit coupling", "program": "VASP 6.6.1 and BoltzTraP2 26.3.1", "known_error": "In our only tests with gaps over 1 eV in r²SCAN, on three oxides and TiCoSb, whose gaps reach 2.2 eV, it fell short of all 14 measured coefficients, typically by a third."}, "notes": ["The bands are VASP's, with its own PAW files, since our DFT code can't give spin–orbit coupling with the PAW files that we made to hold 4f in the core. So their gap without the coupling can differ from the ground state's.", "BoltzTraP2 interpolated the bands from 163 k-points that symmetry leaves distinct, and misses further points near the edges by about 1 meV.", "Each mass is that of one parabolic band with as many holes and the same conductivity or Seebeck coefficient.", "The values without an axis are for grains of all orientations side by side.", "While one sign of carrier conducts, the coefficient depends on how the relaxation time changes with energy, and not on its length. The second set of values has scattering in proportion to the density of states, which in doped crystals missed measurements by more, nearly always falling short, and sometimes had the wrong sign.", "Doping only moves the Fermi level in the static crystal's bands, which is crude at 10²¹ per cm³. Phonon drag and polarons are left out, and whether the crystal can be so doped or so heated isn't calculated.", "The remaining notes are on the crystal's structure and ground state.", "A real form can lie above another if it is made at high pressure or temperature. DFT can also misrank two forms, as r²SCAN puts rutile above anatase, and hcp Co above bcc.", "Sm is calculated as trivalent, with its 4f electrons held in the core, so their moment and levels are left out. Its PAW file is pslibrary's, regenerated with an added f projector that was set by agreement with VASP.", "Sm's empty 4f level may really lie below the conduction band, and narrow the gap.", "The gap in r²SCAN is usually too narrow, unless a real 4f level lies inside it."], "caution": "Some of these results are doubtful; see the notes after them.", "values": {"net_doping_per_cm3": [1e+18, 1e+19, 1e+20, 1e+21], "seebeck_coefficient_microvolt_per_K": {"300 K": [738, 540, 344, 163], "600 K": [820, 622, 424, 229], "900 K": [857, 659, 461, 263]}, "seebeck_coefficient_with_scattering_by_density_of_states_microvolt_per_K": {"300 K": [662, 464, 272, 109], "600 K": [763, 565, 367, 179], "900 K": [814, 616, 418, 224]}, "seebeck_coefficient_by_axis_microvolt_per_K": {"a": {"300 K": [739, 540, 345, 165], "600 K": [822, 623, 425, 230], "900 K": [856, 658, 460, 262]}, "c": {"300 K": [734, 536, 340, 152], "600 K": [811, 613, 415, 220], "900 K": [864, 666, 468, 273]}}, "conductivity_over_relaxation_time_1e18_per_ohm_m_s": {"300 K": [0.0086, 0.086, 0.86, 8.5], "600 K": [0.0076, 0.076, 0.75, 7.3], "900 K": [0.0063, 0.063, 0.63, 6.1]}, "conductivity_over_relaxation_time_by_axis_1e18_per_ohm_m_s": {"a": {"300 K": [0.011, 0.11, 1.1, 11], "600 K": [0.0098, 0.098, 0.97, 9.5], "900 K": [0.0081, 0.081, 0.81, 7.8]}, "c": {"300 K": [0.0039, 0.039, 0.39, 3.8], "600 K": [0.0032, 0.032, 0.31, 3.0], "900 K": [0.0026, 0.026, 0.26, 2.5]}}, "fermi_level_below_the_valence_band_top_eV": {"300 K": [-0.15, -0.09, -0.03, 0.05], "600 K": [-0.36, -0.25, -0.12, 0.0], "900 K": [-0.6, -0.42, -0.24, -0.06]}, "conductivity_mass_in_electron_masses": {"300 K": [3.3, 3.3, 3.3, 3.3], "600 K": [3.7, 3.7, 3.7, 3.9], "900 K": [4.5, 4.5, 4.5, 4.7]}, "seebeck_mass_in_electron_masses": {"300 K": [6.6, 6.7, 6.7, 6.9], "600 K": [6.3, 6.3, 6.3, 6.1], "900 K": [5.6, 5.6, 5.6, 5.4]}, "highest_power_factor_over_relaxation_time_1e10_W_per_m_K2_s": {"300 K": 23, "600 K": 38, "900 K": 42}, "doping_at_that_power_factor_per_cm3": {"300 K": 1e+21, "600 K": 1e+21, "900 K": 1e+21}, "seebeck_coefficient_at_that_power_factor_microvolt_per_K": {"300 K": 163, "600 K": 229, "900 K": 263}, "gap_of_these_bands_eV": 3.3}, "structure": {"origin_choice": 2, "cell": {"a": 5.095, "c": 11.484}, "sites": [["Sm", "4a", 0, 0.25, 0.125], ["V", "4b", 0, 0.25, 0.625], ["O", "16f", 0.138, 0.0009, 0.2957]], "relaxed_in": "r²SCAN", "starting_structure": "a calculated one from the Materials Project"}, "ground_state": {"method": "r²SCAN", "program": "our DFT code", "energy_above_hull_meV_per_atom": 21, "magnetic_order_without_4f_moments": "none"}, "notes_on_the_results": {"notes": ["The bands have a gap of 3.30 eV, against a gap of 3.31 eV without spin–orbit coupling. The 4f electrons of Sm are held in the core. That leaves out their moments, which would scatter the carriers, and their levels, which may lie in the gap and trap them.", "Within 0.3 eV of their top, the valence bands have maxima at Γ (one valley, shared by 2 bands).", "The highest power factor is sought among the dopings of 10¹⁷ to 10²¹ per cm³ that give the coefficient the carriers' own sign, and leave the Fermi level within 0.5 eV of the gap. At 300, 600 and 900 K it is still rising at one of those limits.", "The remaining notes are on the crystal's structure and ground state.", "The crystal lies 21 meV per atom above another structure of this formula, a measured one (COD 1527826) in space group I4_1/amd."]}, "run_times": {"this_property": ["VASP, r²SCAN single point, 2 runs (12 atoms): 47 s (32 k-points, light settings) and 2.1 min (128 k-points) on 4 vCPUs (Intel Xeon).", "VASP, r²SCAN single point with band energies (12 atoms, 75 k-points, bands at 86 k-points): 6.8 min on 4 vCPUs (AMD EPYC).", "VASP, r²SCAN+SOC single point with band energies, 3 runs (12 atoms, 75 k-points): from 7.7 min (bands at 5 k-points) to 22 min (bands at 146 k-points) on 16 vCPUs (Intel Xeon), summing to 39 min.", "BoltzTraP2, band interpolation and Boltzmann transport (12 atoms, 12 bands, 163 irreducible k-points): 9 s on 4 vCPUs (AMD EPYC).", "BoltzTraP2, band interpolation and search for valleys (12 atoms, 12 bands, 163 irreducible k-points): 4 s on 4 vCPUs (AMD EPYC).", "Together these used 11 vCPU-hours."]}}